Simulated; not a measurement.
{"material": "amorphous Si₆₅H₁₉N₁₆ at 2.004 g/cm³", "family": "covalent amorphous films", "design": {"base": "Si", "second": "H", "second_percent": 19, "third": "N", "third_percent": 16, "fourth": null, "fourth_percent": 0, "packing": 84}, "nominal_atomic_percent": {"H": 19.0, "N": 16.0, "Si": 65.0}, "method": "Learned potentials (NEPs) cooled 6 melts of about 114 atoms (starting temperature 3000 to 3400 K) at 6.5 to 28 K/ps, at the design's density. Of several coolings of each, the amorphous one of lowest energy was annealed by the learned potential PET-MAD. The amorphous ones were 6 from NEP89. r²SCAN+rVV10 then relaxed each glass's atoms at 0 K. Springs hindered gas molecules from forming while it was hot, and where there is Si they also hinder any O from bonding to C or H. The density is an input. So fast a quench leaves far more dangling bonds than a real film has, and the composition may really crystallise or unmix. VASP then calculated the cells in r²SCAN+rVV10 at one k-point, without spin. A learned potential proposes how the ions follow a strain or a field, and directions in which it slides are pinned. That can leave one cell's modulus a fifth too high. The moduli are Voigt's averages, an upper bound. Neighbours are counted within 0.4 Å of the sum of their covalent radii but not across four-membered rings, and their means are over the atoms other than hydrogen. The mean bond length averages each kind of bond's median, and leaves out bonds to hydrogen. The formation energy is from the elements' crystals and molecules, with no correction. The electrons' responses are plain r²SCAN's. The spectrum is of independent electrons on a finer mesh, with the empty bands raised by HSE06's shift. The index is at 633 nm, from ε∞ in a finite field, with that spectrum's dispersion.", "check_against_measurements": {"summary": "Against measurements on deposited films, at their measured densities, this method's mean error, and its root-mean-square error in a change, were: Young's modulus 15% high and 31% (9 cases, and 4 with no value); index 31% high and 76% (10 cases, and 7 with no value); dielectric constant κ 4% low and 23% (13 cases, and 1 with no value). Over amorphous materials of all sorts, they were 1% high and 2% for 50 bond lengths, and 1% high and 13% for 53 coordination numbers. The index did no better than predicting no change. No formation energy or thermal conductivity was compared.", "properties": {"Young's modulus": {"bar": "missed, with an error in a change of 31%, against a bar of 22% and 143% for predicting no change", "least_change_taken_as_resolved": "37%"}, "dielectric constant κ": {"bar": "missed, with an error in a change of 23%, against a bar of 15% and 40% for predicting no change", "least_change_taken_as_resolved": "27%"}, "mean bond length": {"bar": "missed, with an error in a change of 2.7% among films, against a bar of 2% and 22% for predicting no change", "least_change_taken_as_resolved": "4%"}, "mean coordination number": {"bar": "missed, with an error in a change of 13% (15% among films), against a bar of 10% and 69% for predicting no change", "least_change_taken_as_resolved": "17%"}}, "failed": {"refractive index": "an error in a change of 76%, against a bar of 3.5% and 18% for predicting no change"}}, "density_g_per_cm3": {"mean": 2.004, "standard_error": 0.0, "cells": 6}, "youngs_modulus_gpa": {"mean": 83.105, "standard_error": 1.921, "cells": 6}, "refractive_index": {"mean": 3.331, "standard_error": 0.027, "cells": 3}, "static_dielectric_constant": {"mean": 10.366, "standard_error": 0.561, "cells": 3}, "mean_coordination": {"mean": 3.755, "standard_error": 0.015, "cells": 6}, "mean_bond_length_angstrom": {"mean": 2.179, "standard_error": 0.006, "cells": 6}, "formation_energy_ev_per_atom": {"mean": -0.077, "standard_error": 0.009, "cells": 6}, "pressure_gpa": {"mean": -2.411, "standard_error": 0.56, "cells": 6}, "neighbours": {"H": {"N": {"number": 0.123, "median_distance_angstrom": 1.019}, "Si": {"number": 0.877, "median_distance_angstrom": 1.492}}, "N": {"H": {"number": 0.145, "median_distance_angstrom": 1.019}, "Si": {"number": 2.891, "median_distance_angstrom": 1.757}}, "Si": {"H": {"number": 0.256, "median_distance_angstrom": 1.492}, "N": {"number": 0.713, "median_distance_angstrom": 1.757}, "Si": {"number": 2.964, "median_distance_angstrom": 2.381}}}, "notes_on_the_results": {"remarks": ["Cell 4 gave no response to a field. Its ε∞ was very uneven or far too large, as a level in the gap can make it, and is left out.", "HSE06's highest filled and lowest empty levels at Γ, which may be a defect's, lie 1.77, 0.87, 1.15, 0.62 eV apart in the cells. It puts the six levels on each side of the gap 0.42 eV further apart, on average, than r²SCAN does.", "The cells' own indices are 3.291, 3.380, 3.324.", "These cells' mean spectrum absorbs at the index's wavelength (α is about 80,000 cm⁻¹), so that figure is the real part."]}, "run_times": ["melt and quenches on learned NEPs in LAMMPS, and an anneal on PET-MAD-S 1.6, 6 runs (114 to 115 atoms): 2,601 to 4,213 s each on 4 vCPUs (AMD EPYC, Intel Xeon).", "r²SCAN+rVV10 relaxation in VASP, 6 runs (114 to 115 atoms): 444 to 1,184 s each on 16 vCPUs (AMD EPYC).", "r²SCAN response to a field in VASP, 4 runs (114 to 115 atoms): 1,097 to 3,749 s each on 16 vCPUs (AMD EPYC, Intel Xeon).", "r²SCAN+rVV10 force constants in VASP, 4 runs (114 to 115 atoms): 570 to 908 s each on 16 vCPUs (AMD EPYC, Intel Xeon).", "r²SCAN+rVV10 elastic constants in VASP, 6 runs (114 to 115 atoms): 791 to 2,000 s each on 16 vCPUs (AMD EPYC, Intel Xeon).", "HSE06 levels in VASP, 4 runs (114 to 115 atoms): 86 to 175 s each on 16 vCPUs (AMD EPYC).", "r²SCAN optical spectrum in VASP, 4 runs (114 to 115 atoms): 422 to 1,079 s each on 16 vCPUs (AMD EPYC, Intel Xeon)."]}